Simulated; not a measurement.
{"formula": "Mg2PdSn2", "space_group": "C2/m", "property": "orbital make-up of the electronic states", "method": {"name": "r²SCAN, with Löwdin's projections of the states", "program": "our DFT code", "known_error": "In our tests on 61 crystals, our DFT code and VASP agreed within 0.05 eV on a centre and 1 point on a share nine times in ten, but another choice of orbitals often changes a share by 10 to 60% of itself, and typically moves a centre by 0.1 eV, or by 0.3 for an early metal's d and 0.7 for a metal's p."}, "notes": ["Our DFT code projects the states on free atoms' orbitals, made orthogonal by Löwdin's method, and our own script averages over energy, so counts and shares are approximate.", "A shell's centre is the mean energy of the middle 80% of its filled states, over all its element's atoms, and its marks are the means around their 10% and 90% points. Its count includes its share of the bonds, so a formally empty shell has one too.", "Energies are from the Fermi level, and states are counted down to −12 eV, or −17 for Sn 5s and Sn 5p. A shell may have gaps between its marks, so its centre is a mean and needn't be a level. Weight in a distant band can pull a mark far out, and the centre too.", "Densities of states are of both spins, and are converged to about 5%, except beside narrow peaks and in dips. Those at the Fermi level are averaged over about 0.1 eV, so beside a steep edge they take in its tail.", "The rest of the states lies in shells that aren't named, such as most elements' outer s, or in no orbital, as between the atoms. Most metals' empty p shells aren't projected on, so their neighbours' counts and shares take in part of that weight.", "These states are calculated without spin–orbit coupling, which would split Sn 5p.", "The remaining notes are on the crystal's structure and ground state.", "r²SCAN puts grey tin, the reference for Sn, about 0.1 eV per atom too far below white tin, the metal (against the real difference in Mehl et al., arXiv:2010.07168). So a metal's formation energy can be about 0.1 eV too high for each Sn atom, as our fit to measured intermetallics also finds, with a wide scatter. That changes its energy above the hull only where elemental Sn is a competing phase."], "caution": "The crystal's structure or ground state is in some doubt; see the notes after the results.", "structure": {"cell": {"a": 9.77, "b": 4.196, "c": 11.406, "beta": 109.35}, "sites": [["Mg", "4i", -0.0241, 0, 0.3047], ["Mg", "4i", 0.185, 0, 0.1464], ["Pd", "4i", 0.3071, 0, 0.6828], ["Sn", "4i", 0.3401, 0, 0.449], ["Sn", "4i", 0.4559, 0, 0.1067]], "relaxed_in": "r²SCAN", "starting_structure": "a guess, made by putting other elements into a known structure and scaling its cell"}, "values": {"filled_shells": {"Pd 4d": {"electrons_per_atom": 9.5, "centre_eV": -3.58, "lower_mark_eV": -4.7, "upper_mark_eV": -2.3}, "Sn 5s": {"electrons_per_atom": 1.6, "centre_eV": -7.47, "lower_mark_eV": -9.7, "upper_mark_eV": -2.4}, "Sn 5p": {"electrons_per_atom": 3.3, "centre_eV": -2.85, "lower_mark_eV": -6.2, "upper_mark_eV": -0.5}}, "states_at_the_fermi_level_per_eV_per_atom": 0.33, "mean_states_per_eV_per_atom_in_ranges_from_the_fermi_level": {"−1.5 to 0 eV": 0.41, "−0.3 to 0 eV": 0.36, "0 to 0.3 eV": 0.31, "0 to 1.5 eV": 0.28}, "shares_at_the_fermi_level_percent": {"Sn 5p": 64, "Pd 4d": 10, "Sn 5s": 5, "the rest": 21}, "states_at_the_fermi_level_per_eV_per_atom_of_its_element": {"Pd 4d": 0.17, "Sn 5s": 0.045, "Sn 5p": 0.52}}, "ground_state": {"method": "r²SCAN", "program": "our DFT code", "energy_above_hull_meV_per_atom": 71, "magnetic_order": "none"}, "notes_on_the_results": {"notes": ["Within 1.5 eV of the Fermi level the density of states, per eV and atom and averaged over about 0.1 eV, is highest (0.44) at −1.20 eV. Within 1.5 eV of the Fermi level it is lowest (0.24) at +0.75 eV.", "The remaining notes are on the crystal's structure and ground state.", "The crystal's relaxation moved far from the starting structure.", "Another structure of this formula, one built by analogy with a form of Li₂PdSn₂, in space group I4_1/amd, lies 51 meV per atom below the crystal."]}, "run_times": {"this_property": ["Our DFT code, r²SCAN single point with density of states (10 atoms, 10×10×10 k-mesh, 17×17×17 k-mesh for the density of states): 3.4 min on 16 vCPUs (Intel Xeon)."]}}